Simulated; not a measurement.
{"formula": "V4Zn", "space_group": "I4/mmm", "property": "plasma frequency and Fermi velocity", "method": {"name": "r²SCAN", "program": "The DFT code and BoltzTraP2 26.3.1", "known_error": "In our tests on 28 metals, its plasma frequencies missed the measured ones by 13% in the median and were mostly too high, most of all in the magnets Fe and FeSn, at 1.7 and 2.6 times the measured."}, "notes": ["BoltzTraP2 interpolated the bands from 264 irreducible k-points. The sums over the Fermi surface are at 300 K, without spin–orbit coupling, averaged over magnetic domains. The plasma frequency is Drude's, unscreened. All electrons are taken to have one mean free path λ, which isn't calculated. Correlations that make electrons heavier are left out.", "These are the figures of the magnetic order that is given, and can change much with that order.", "The remaining notes are on the crystal's structure and ground state.", "r²SCAN can give a metal moments that are too large, or that the real one lacks, and can choose the wrong order."], "caution": "The crystal's structure or ground state is in some doubt; see the notes after the results.", "structure": {"cell": {"a": 3.036, "c": 14.903}, "sites": [["V", "4e", 0, 0, 0.2014], ["V", "4e", 0, 0, 0.3951], ["Zn", "2a", 0, 0, 0]], "relaxed_in": "r²SCAN", "starting_structure": "a calculated one from the Alexandria database"}, "values": {"plasma_frequency_eV": 3.45, "rms_fermi_velocity_1e5_m_per_s": 2.52, "resistivity_times_mean_free_path_1e-16_ohm_m2": 11.1, "lowest_plasma_frequency_eV": 2.23, "highest_plasma_frequency_eV": 3.92, "resistivity_times_mean_free_path_along_best_axis_1e-16_ohm_m2": 8.6, "resistivity_times_mean_free_path_along_worst_axis_1e-16_ohm_m2": 26.2}, "ground_state": {"method": "r²SCAN", "program": "dft", "energy_above_hull_meV_per_atom": 17, "magnetic_order": "antiferromagnetic"}, "notes_on_the_results": {"notes": ["The plasma frequency is 3.92 eV in the ab plane and 2.23 along c, with a root mean square of 3.45. On their own k-mesh, these sums have 0.99 states per eV and atom at the Fermi level.", "The resistivity times λ is 8.60 × 10⁻¹⁶ Ω m² in the ab plane and 26.2 along c, with a harmonic mean of 11.1.", "The remaining notes are on the crystal's structure and ground state.", "In its magnetic order, a distortion strains the crystal by up to 0.6%, which is averaged out in the structure that is given."]}, "run_times": {"this_property": ["r²SCAN single point with band energies, 3 runs (10 atoms, 672 k-points, spin-polarised): from 16 s (bands at 102 k-points) to 27 s (bands at 320 k-points) on 16 vCPUs (AMD EPYC), summing to 64 s.", "BoltzTraP2, band interpolation and Boltzmann transport, 2 runs (10 atoms, 16 bands): 7 s (102 irreducible k-points) and 9 s (264 irreducible k-points) on 4 vCPUs (AMD EPYC).", "Together these used 18 vCPU-minutes."]}}